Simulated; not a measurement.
{"formula": "LaMn2GeN", "space_group": "Cmcm", "property": "electric field gradients and quadrupole couplings", "method": {"name": "r²SCAN", "program": "dft", "known_error": "In our tests on 74 crystals, none a known magnet or with a U, 83 quadrupole couplings lay typically 10% from the measured ones, but small ones can be far off, and in four salts with nearly degenerate d orbitals Fe's Mössbauer splittings were mostly 1.6 to 3 times too large."}, "notes": ["The gradients are for atoms at rest. Vzz is the tensor's principal value of largest size. A coupling is the size of eQVzz/h, for the isotope's tabulated quadrupole moment Q (Stone, IAEA, INDC(NDS)-0833, 2021).", "The gradients are those of the magnetic state, whose order, uneven filling of the orbitals or slight distortion can give a site a gradient or an asymmetry that the structure's symmetry forbids. Where it makes a site's atoms differ, the largest is given. An NQR line leaves out the hyperfine field of that order, which would split it.", "The remaining notes are on the crystal's structure and ground state.", "r²SCAN can choose the wrong magnetic order, or give one to a crystal that really has none."], "caution": "Some of these results are doubtful; see the notes after them.", "values": {"sites": {"La": {"Vzz_1e21_V_per_m2": -8.02, "asymmetry": 0.0, "isotope": "139La", "quadrupole_coupling_size_MHz": 39.9, "highest_NQR_line_MHz": 8.56}, "Mn": {"Vzz_1e21_V_per_m2": -4.54, "asymmetry": 0.74, "Vzz_axis": "towards a neighbouring N", "isotope": "55Mn", "quadrupole_coupling_size_MHz": 36.2, "highest_NQR_line_MHz": 10.0}, "Ge": {"Vzz_1e21_V_per_m2": 2.45, "asymmetry": 0.2, "isotope": "73Ge", "quadrupole_coupling_size_MHz": 11.6, "highest_NQR_line_MHz": 1.93}, "N": {"Vzz_1e21_V_per_m2": -0.78, "asymmetry": 0.97, "isotope": "14N", "quadrupole_coupling_size_MHz": 0.387, "highest_NQR_line_MHz": 0.384}}}, "structure": {"cell": {"a": 3.915, "b": 11.535, "c": 7.377}, "sites": [["La", "4c", 0, 0.4577, 0.25], ["Mn", "8f", 0, 0.1625, 0.0568], ["Ge", "4c", 0, 0.7321, 0.25], ["N", "4a", 0, 0, 0]], "relaxed_in": "r²SCAN", "starting_structure": "a calculated one, made by putting other elements into a structure from the Materials Project or the Crystallography Open Database and relaxing it with the learned potential PET-OMat"}, "ground_state": {"method": "r²SCAN", "program": "dft", "energy_above_hull_meV_per_atom": 0, "magnetic_order": "antiferromagnetic"}, "notes_on_the_results": {"notes": ["By Löwdin's projections, Mn's d orbitals hold 5.55 electrons, and dxy + dx²−y² − (dxz + dyz)/2 − dz² is +0.06, with z along the axis of Vzz. These counts move charge from anions to cations, so they compare only between sites with like neighbours, and to about 0.03 electron. A positive imbalance makes Vzz more positive, but uneven p orbitals, which aren't counted, often outweigh it.", "Where the asymmetry is near 1, Vzz's sign and axis say little.", "The remaining notes are on the crystal's structure and ground state.", "Calculated moments can open a gap as narrow as this crystal's in one that is really a metal, as r²SCAN's do in TaSe₂, though a real gap may also be wider."]}, "run_times": {"this_property": ["r²SCAN single point with electric field gradients, 2 runs (10 atoms, spin-polarised): 74 s (1,152 k-points) and 2.1 min (2,400 k-points) on 16 vCPUs (AMD EPYC).", "r²SCAN single point (10 atoms, 540 k-points, spin-polarised): 41 s on 16 vCPUs (AMD EPYC).", "Together these used 65 vCPU-minutes."]}}